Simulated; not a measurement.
{"material": "amorphous Ta₀.₈Hf₀.₂O₂.₄ on monolayer WSe₂", "family": "amorphous insulators on monolayer channels", "design": {"channel": "WSe2", "host": "Ta", "guest": "Hf", "share": 0.2, "nitrogen": 0}, "what": "one periodic stack of amorphous Ta₀.₈Hf₀.₂O₂.₄ and monolayer WSe₂, with two interfaces", "formula": "Hf7Ta28W12H8O88Se24", "method": "A stack is periodic, with one perfect trigonal prismatic sheet of 12 formula units between the two faces of a film of the insulator. The film was melted and quenched alone by the learned potential PET-MAD, with every mass set to 25 u, and four hydrogens on each face, which extra anions balance (two H₂O in an oxide). Restraints kept it within 21 Å, the anions apart, and each hydrogen on an anion near its face. That potential, with D3's dispersion, laid the sheet on the film and set the stack's height. Then r²SCAN+rVV10 relaxed its atoms for up to about eight steps at Γ, and r²SCAN at one other k-point lined up the sheet and the film's middle by the potentials at their atoms. The insulator's edges are medians over 6 cells of the glass alone, which PET-MAD quenched and r²SCAN relaxed. They are from PBE0 with 1/ε∞ of exact exchange, in one snapshot of PET-MAD's zero-point and 300 K vibrations. The sheet is cut from the 2H crystal, as r²SCAN+rVV10 relaxes that. Its edges are the free sheet's in HSE06, each moved as spin–orbit coupling moves r²SCAN's. The code is our DFT code, but for the crystal, the spin–orbit shifts and the glass's ε∞, which are VASP's.", "check_against_measurements": {"summary": "This method failed its check, against 20 barriers for holes by photoemission on MoS₂ and WS₂ of one or more layers. A change of insulator was 1.31 eV off (root mean square), where 0.5 was allowed and predicting no change gives 1.28. The values were 1.0 eV off, and the worst, one each of TiO₂ and ZnO, 2.5 eV. Three changes of channel on silica were 0.95 eV off, against 0.57. Six conduction edges by internal photoemission were from 0.4 eV too low to 1.4 eV too high. These figures are from before hydrogen was tethered to the anions in the melt. The channel's gap, which the barrier for electrons subtracts, is unchecked, as are the density, the permittivity and the bonds.", "properties": {}}, "caveats": ["The barriers rest on the dipoles of the film's faces, which the potential and the assumed amount of hydrogen set, and the standard errors leave that out. The potential feels no long-range field, and nothing keeps a film unpolarised. So a stack's barriers are for the film's middle, between faces whose own can differ by 2 eV. An insulator that is grown on a sheet may meet it quite differently, and its screening of the sheet's gap isn't included.", "A stack has a gap if r²SCAN gives it over 0.3 eV at its one k-point. The others are averaged in, and the mean is unsound if they are the majority.", "By our own rule, a cell is partly crystallised if its cations' strongest Bragg peak is over half a perfect crystal's. Glassy ones have 0.15 to 0.4 of it, and some lie between.", "The hybrid's gaps of these glasses can miss those of real films by about 2 eV either way. Silica's is 9.9 eV against a measured 8.9 (Afanas'ev and Stesmans, 2000).", "The quick quench leaves defects in some films, such as molecules of water, or silicon with under four anions."], "this_stack": {"electron_barrier_ev": 0.687, "hole_barrier_ev": 3.309, "r2scan_gap_at_one_k_point_ev": 2.002}, "mean_of_all_stacks": {"electron_barrier_ev": 0.631, "hole_barrier_ev": 3.361, "percent_with_a_gap": 100.0}, "partly_crystallised": false, "strongest_bragg_peak_of_the_cations": 0.218, "closest_pair_across_without_hydrogen": {"atoms": "Se–O", "angstrom": 3.11}, "hydrogens_on_no_anion": 0, "quench_ps": 13.8, "structure_from_learned_potential": {"lattice_angstrom": [[11.424, 0.0, 0.0], [-5.712, 9.894, 0.0], [0.0, 0.0, 25.871]], "sites_fractional": [["W", 0.1692, 0.6918, 0.0613], ["Se", 0.8359, 0.3587, 0.9966], ["Se", 0.8342, 0.3575, 0.1254], ["W", 0.3344, 0.0237, 0.0604], ["Se", 0.002, 0.694, 0.998], ["Se", 0.0018, 0.691, 0.1258], ["W", 0.1692, 0.1916, 0.0613], ["Se", 0.8353, 0.8575, 0.998], ["Se", 0.8343, 0.8577, 0.126], ["W", 0.3348, 0.5242, 0.0613], ["Se", 0.002, 0.1915, 0.9976], ["Se", 0.0019, 0.1913, 0.1256], ["W", 0.5016, 0.8576, 0.0613], ["Se", 0.1678, 0.5244, 0.9974], ["Se", 0.1683, 0.5249, 0.1257], ["W", 0.5016, 0.3593, 0.0601], ["Se", 0.1679, 0.0249, 0.997], ["Se", 0.1704, 0.0259, 0.1257], ["W", 0.6676, 0.6904, 0.0615], ["Se", 0.3342, 0.3579, 0.9963], ["Se", 0.3359, 0.3581, 0.1253], ["W", 0.8344, 0.0243, 0.0617], ["Se", 0.5014, 0.6906, 0.997], ["Se", 0.5013, 0.6909, 0.1257], ["W", 0.6695, 0.1912, 0.0605], ["Se", 0.3354, 0.8569, 0.9967], ["Se", 0.3353, 0.8587, 0.1253], ["W", 0.8344, 0.5242, 0.0611], ["Se", 0.5017, 0.1908, 0.996], ["Se", 0.5024, 0.1926, 0.1229], ["W", 0.0025, 0.8595, 0.0622], ["Se", 0.6691, 0.5255, 0.9963], ["Se", 0.6675, 0.5236, 0.1253], ["W", 0.0013, 0.3583, 0.0615], ["Se", 0.6682, 0.0234, 0.9969], ["Se", 0.668, 0.0249, 0.1255], ["O", 0.9086, 0.9646, 0.6822], ["O", 0.5608, 0.2683, 0.332], ["Ta", 0.6972, 0.9743, 0.5816], ["Ta", 0.0143, 0.0549, 0.4943], ["O", 0.5129, 0.8984, 0.5814], ["O", 0.4716, 0.8882, 0.3893], ["O", 0.5901, 0.0092, 0.7609], ["O", 0.8252, 0.9173, 0.4896], ["O", 0.3433, 0.8711, 0.709], ["Ta", 0.0144, 0.7524, 0.8723], ["O", 0.1772, 0.0772, 0.7745], ["O", 0.6538, 0.8043, 0.8256], ["O", 0.8592, 0.7108, 0.4414], ["O", 0.1008, 0.6808, 0.3346], ["O", 0.6569, 0.7244, 0.3841], ["O", 0.1447, 0.7475, 0.5242], ["Ta", 0.0819, 0.2124, 0.602], ["O", 0.3138, 0.1159, 0.4751], ["O", 0.2564, 0.8136, 0.2594], ["O", 0.2672, 0.473, 0.4704], ["O", 0.9076, 0.7583, 0.5638], ["Ta", 0.2897, 0.3961, 0.3142], ["O", 0.8451, 0.5575, 0.7558], ["O", 0.9779, 0.2097, 0.513], ["Ta", 0.8406, 0.898, 0.8458], ["O", 0.2499, 0.7659, 0.6163], ["O", 0.606, 0.6065, 0.4952], ["O", 0.2594, 0.5002, 0.2658], ["Ta", 0.3612, 0.5068, 0.5362], ["O", 0.4259, 0.0957, 0.237], ["O", 0.3964, 0.7297, 0.3158], ["O", 0.3246, 0.9961, 0.5824], ["O", 0.9841, 0.841, 0.3554], ["Hf", 0.365, 0.1758, 0.5498], ["O", 0.377, 0.9943, 0.3302], ["Ta", 0.6232, 0.4331, 0.4982], ["O", 0.433, 0.2775, 0.617], ["O", 0.5058, 0.2403, 0.7519], ["O", 0.4856, 0.4444, 0.6982], ["Ta", 0.3537, 0.0447, 0.4205], ["O", 0.7125, 0.078, 0.5191], ["O", 0.5657, 0.8016, 0.4579], ["O", 0.931, 0.0338, 0.58], ["O", 0.8064, 0.254, 0.3483], ["O", 0.8361, 0.7318, 0.8702], ["O", 0.0822, 0.9152, 0.631], ["Hf", 0.2039, 0.7479, 0.7626], ["Ta", 0.4602, 0.0582, 0.7419], ["O", 0.3399, 0.978, 0.7986], ["Ta", 0.6947, 0.3192, 0.3821], ["O", 0.2894, 0.1356, 0.3743], ["O", 0.9001, 0.9892, 0.7844], ["O", 0.2244, 0.5683, 0.8766], ["O", 0.9081, 0.0507, 0.331], ["O", 0.8605, 0.2789, 0.7198], ["O", 0.3223, 0.1833, 0.8747], ["O", 0.5258, 0.7198, 0.7076], ["O", 0.1893, 0.8821, 0.8936], ["Ta", 0.134, 0.5151, 0.4471], ["O", 0.0257, 0.6214, 0.4395], ["Ta", 0.7147, 0.7542, 0.4527], ["O", 0.7844, 0.305, 0.4525], ["O", 0.5632, 0.2638, 0.527], ["Ta", 0.0561, 0.4026, 0.7094], ["Ta", 0.9668, 0.6756, 0.3795], ["Ta", 0.4304, 0.5596, 0.6711], ["O", 0.9906, 0.2867, 0.6385], ["O", 0.7127, 0.4117, 0.6634], ["O", 0.551, 0.136, 0.416], ["O", 0.4127, 0.945, 0.4876], ["O", 0.2479, 0.4927, 0.6806], ["O", 0.8073, 0.5314, 0.515], ["O", 0.0519, 0.9122, 0.4882], ["Ta", 0.5211, 0.2969, 0.6789], ["Ta", 0.788, 0.2771, 0.6541], ["O", 0.1696, 0.1526, 0.5447], ["O", 0.0843, 0.281, 0.748], ["O", 0.385, 0.3227, 0.2823], ["O", 0.8186, 0.5092, 0.3609], ["O", 0.1044, 0.5473, 0.7542], ["O", 0.2152, 0.3916, 0.5746], ["O", 0.1268, 0.2592, 0.3384], ["O", 0.0345, 0.9618, 0.8639], ["O", 0.8073, 0.3097, 0.5782], ["O", 0.2675, 0.6572, 0.4036], ["O", 0.0289, 0.4616, 0.5094], ["O", 0.6146, 0.4007, 0.4286], ["O", 0.779, 0.0688, 0.4177], ["Ta", 0.376, 0.1494, 0.2996], ["Ta", 0.8658, 0.291, 0.5133], ["O", 0.0711, 0.7738, 0.8048], ["O", 0.039, 0.107, 0.4237], ["Hf", 0.5409, 0.8202, 0.7727], ["O", 0.8252, 0.0138, 0.8944], ["O", 0.4307, 0.3855, 0.5232], ["O", 0.5958, 0.1679, 0.6743], ["Ta", 0.331, 0.8243, 0.5485], ["O", 0.0356, 0.3679, 0.4066], ["O", 0.3462, 0.6721, 0.5313], ["O", 0.9572, 0.4778, 0.6622], ["Hf", 0.076, 0.0405, 0.3489], ["Ta", 0.9143, 0.1837, 0.3745], ["O", 0.186, 0.0593, 0.2856], ["O", 0.0862, 0.7501, 0.6985], ["O", 0.0009, 0.586, 0.8888], ["Ta", 0.8949, 0.5952, 0.6922], ["Ta", 0.9738, 0.7189, 0.506], ["O", 0.348, 0.0801, 0.6845], ["Ta", 0.2245, 0.0343, 0.8409], ["Ta", 0.8839, 0.8531, 0.6262], ["Hf", 0.5941, 0.9941, 0.4517], ["O", 0.3568, 0.7344, 0.7972], ["Ta", 0.295, 0.8042, 0.3449], ["Hf", 0.0497, 0.0973, 0.7318], ["O", 0.3897, 0.5063, 0.3669], ["O", 0.2196, 0.867, 0.4056], ["O", 0.154, 0.1836, 0.6592], ["Hf", 0.471, 0.7071, 0.3857], ["Ta", 0.2333, 0.9041, 0.65], ["O", 0.7108, 0.8214, 0.5995], ["O", 0.4667, 0.5836, 0.6013], ["O", 0.7448, 0.0883, 0.636], ["O", 0.812, 0.6919, 0.6648], ["H", 0.3058, 0.5982, 0.2739], ["H", 0.3212, 0.9027, 0.2451], ["H", 0.1685, 0.8057, 0.2555], ["H", 0.4475, 0.1391, 0.2034], ["H", 0.9013, 0.0811, 0.9138], ["H", 0.2811, 0.6306, 0.8492], ["H", 0.0768, 0.5676, 0.8858], ["H", 0.2158, 0.4828, 0.8675]]}, "structure_after_r2scan": {"lattice_angstrom": [[11.424, 0.0, 0.0], [-5.712, 9.894, 0.0], [0.0, 0.0, 25.871]], "sites_fractional": [["W", 0.1714, 0.7245, 0.0613], ["Se", 0.8371, 0.3907, 0.9967], ["Se", 0.8371, 0.3911, 0.1262], ["W", 0.3361, 0.0566, 0.0612], ["Se", 0.0032, 0.7271, 0.998], ["Se", 0.0038, 0.724, 0.1259], ["W", 0.1716, 0.2244, 0.0619], ["Se", 0.8369, 0.89, 0.9984], ["Se", 0.8368, 0.891, 0.1271], ["W", 0.3365, 0.5572, 0.0619], ["Se", 0.0038, 0.224, 0.9976], ["Se", 0.0044, 0.2249, 0.1262], ["W", 0.5044, 0.8913, 0.062], ["Se", 0.1708, 0.5577, 0.9973], ["Se", 0.1703, 0.5582, 0.1265], ["W", 0.5036, 0.3923, 0.0613], ["Se", 0.1704, 0.0582, 0.9969], ["Se", 0.1721, 0.0588, 0.1269], ["W", 0.6705, 0.7233, 0.0623], ["Se", 0.3367, 0.3913, 0.9968], ["Se", 0.3374, 0.3912, 0.1265], ["W", 0.8363, 0.057, 0.0622], ["Se", 0.5042, 0.724, 0.9975], ["Se", 0.5034, 0.7238, 0.1266], ["W", 0.6718, 0.2241, 0.0614], ["Se", 0.3389, 0.891, 0.9969], ["Se", 0.3369, 0.8906, 0.1259], ["W", 0.8355, 0.5565, 0.0614], ["Se", 0.5039, 0.2243, 0.9969], ["Se", 0.5043, 0.2251, 0.1245], ["W", 0.0047, 0.8934, 0.0626], ["Se", 0.6698, 0.5578, 0.9967], ["Se", 0.6702, 0.5566, 0.1265], ["W", 0.0039, 0.392, 0.0617], ["Se", 0.6705, 0.057, 0.9971], ["Se", 0.6705, 0.0579, 0.1267], ["O", 0.9098, 0.9566, 0.6826], ["O", 0.5606, 0.2591, 0.3311], ["Ta", 0.7052, 0.9596, 0.5735], ["Ta", 0.0116, 0.047, 0.497], ["O", 0.5187, 0.876, 0.5707], ["O", 0.4668, 0.8813, 0.3897], ["O", 0.59, 0.9954, 0.7613], ["O", 0.812, 0.9125, 0.4972], ["O", 0.3438, 0.8604, 0.7092], ["Ta", 0.02, 0.7518, 0.8764], ["O", 0.1774, 0.0634, 0.7713], ["O", 0.6577, 0.7954, 0.8265], ["O", 0.8546, 0.7056, 0.4439], ["O", 0.0978, 0.6721, 0.3341], ["O", 0.6595, 0.7261, 0.386], ["O", 0.1422, 0.7438, 0.5262], ["Ta", 0.0838, 0.2032, 0.6025], ["O", 0.3046, 0.1016, 0.4738], ["O", 0.2575, 0.8054, 0.2586], ["O", 0.2682, 0.4525, 0.4685], ["O", 0.9019, 0.7401, 0.5664], ["Ta", 0.2897, 0.3914, 0.315], ["O", 0.8507, 0.5424, 0.7572], ["O", 0.9717, 0.1999, 0.5169], ["Ta", 0.8443, 0.8968, 0.8481], ["O", 0.2634, 0.7585, 0.6163], ["O", 0.5988, 0.5969, 0.4944], ["O", 0.2581, 0.4924, 0.266], ["Ta", 0.3609, 0.4966, 0.535], ["O", 0.4184, 0.0862, 0.2363], ["O", 0.3975, 0.724, 0.3161], ["O", 0.3262, 0.9846, 0.5817], ["O", 0.9847, 0.8371, 0.3589], ["Hf", 0.3649, 0.1625, 0.548], ["O", 0.3722, 0.9857, 0.3309], ["Ta", 0.6183, 0.4237, 0.4964], ["O", 0.4398, 0.2632, 0.6149], ["O", 0.5026, 0.2268, 0.7505], ["O", 0.4878, 0.4339, 0.6939], ["Ta", 0.3514, 0.0326, 0.4199], ["O", 0.7097, 0.0802, 0.5168], ["O", 0.5612, 0.7951, 0.4593], ["O", 0.9379, 0.0212, 0.5806], ["O", 0.8095, 0.2506, 0.3492], ["O", 0.843, 0.7343, 0.8751], ["O", 0.084, 0.9028, 0.6311], ["Hf", 0.2056, 0.7403, 0.7647], ["Ta", 0.4618, 0.0448, 0.741], ["O", 0.3404, 0.966, 0.7977], ["Ta", 0.6942, 0.3136, 0.3813], ["O", 0.2885, 0.1274, 0.3746], ["O", 0.9007, 0.9836, 0.7851], ["O", 0.2086, 0.5343, 0.8731], ["O", 0.9112, 0.0496, 0.3312], ["O", 0.8608, 0.265, 0.7182], ["O", 0.3294, 0.1836, 0.8686], ["O", 0.5245, 0.7061, 0.7086], ["O", 0.1969, 0.8866, 0.8939], ["Ta", 0.1424, 0.5091, 0.4509], ["O", 0.0251, 0.6168, 0.4413], ["Ta", 0.7118, 0.7504, 0.4549], ["O", 0.7835, 0.3031, 0.4516], ["O", 0.5591, 0.2509, 0.5223], ["Ta", 0.0602, 0.3955, 0.709], ["Ta", 0.9699, 0.6709, 0.3811], ["Ta", 0.4318, 0.551, 0.6694], ["O", 0.9877, 0.2733, 0.6375], ["O", 0.7164, 0.3992, 0.6646], ["O", 0.5498, 0.1293, 0.4153], ["O", 0.4078, 0.937, 0.4864], ["O", 0.2482, 0.4781, 0.6795], ["O", 0.8023, 0.5186, 0.5141], ["O", 0.0403, 0.9002, 0.491], ["Ta", 0.5233, 0.2848, 0.6782], ["Ta", 0.789, 0.2617, 0.6528], ["O", 0.171, 0.1463, 0.5441], ["O", 0.0835, 0.273, 0.749], ["O", 0.3837, 0.3153, 0.2842], ["O", 0.8202, 0.5044, 0.3624], ["O", 0.1085, 0.5389, 0.7536], ["O", 0.2169, 0.3826, 0.5745], ["O", 0.1288, 0.2574, 0.3422], ["O", 0.0395, 0.9613, 0.862], ["O", 0.8073, 0.3088, 0.578], ["O", 0.2649, 0.647, 0.4033], ["O", 0.0299, 0.4555, 0.5109], ["O", 0.6092, 0.3939, 0.4268], ["O", 0.7754, 0.0589, 0.417], ["Ta", 0.3724, 0.1418, 0.2989], ["Ta", 0.8626, 0.2864, 0.5132], ["O", 0.0727, 0.7619, 0.8079], ["O", 0.0312, 0.096, 0.4261], ["Hf", 0.5423, 0.8071, 0.7742], ["O", 0.8265, 0.0164, 0.8933], ["O", 0.4288, 0.3739, 0.524], ["O", 0.5979, 0.1536, 0.6743], ["Ta", 0.3296, 0.8129, 0.5469], ["O", 0.0358, 0.3614, 0.4112], ["O", 0.3229, 0.6507, 0.5239], ["O", 0.9614, 0.467, 0.6621], ["Hf", 0.076, 0.0355, 0.35], ["Ta", 0.9155, 0.1792, 0.3762], ["O", 0.182, 0.0535, 0.2863], ["O", 0.0889, 0.7391, 0.6991], ["O", 0.0091, 0.5877, 0.8936], ["Ta", 0.8981, 0.582, 0.6937], ["Ta", 0.9681, 0.7063, 0.5072], ["O", 0.3494, 0.0685, 0.6829], ["Ta", 0.2283, 0.029, 0.8392], ["Ta", 0.8849, 0.8401, 0.6284], ["Hf", 0.592, 0.9889, 0.4513], ["O", 0.358, 0.7237, 0.798], ["Ta", 0.292, 0.7953, 0.3434], ["Hf", 0.0479, 0.0885, 0.733], ["O", 0.3942, 0.5034, 0.3664], ["O", 0.2152, 0.8553, 0.4052], ["O", 0.157, 0.1761, 0.6596], ["Hf", 0.4699, 0.7017, 0.3859], ["Ta", 0.236, 0.8927, 0.6498], ["O", 0.7142, 0.8106, 0.6017], ["O", 0.4639, 0.583, 0.5989], ["O", 0.7423, 0.0752, 0.6271], ["O", 0.8156, 0.6811, 0.6681], ["H", 0.3067, 0.5911, 0.272], ["H", 0.314, 0.8947, 0.2425], ["H", 0.1645, 0.775, 0.2496], ["H", 0.4475, 0.1323, 0.2032], ["H", 0.8987, 0.0966, 0.9091], ["H", 0.2715, 0.5985, 0.8477], ["H", 0.0758, 0.5577, 0.887], ["H", 0.1887, 0.4468, 0.8607]]}, "definitions": "The barrier for holes is the channel's valence edge less the insulator's, and that for electrons is the insulator's conduction edge less the channel's. By our own rule, the glass's valence edge passes over one filled level for every 20 anions, which in oxides usually puts it 0.2 to 0.7 eV under the highest, and with nitrogen can put it further. Its conduction edge passes over up to as many empty levels that are spread over fewer than ten atoms.", "run_times": ["r²SCAN and HSE06 on the channel in our DFT code, 2 runs (3 to 12 atoms): 24 to 45 s each on 16 vCPUs (AMD EPYC, Intel Xeon).", "melt, quench and vibrations of the glass with PET-MAD, 6 runs (102 atoms): 1,448 to 2,273 s each on 4 vCPUs (AMD EPYC).", "r²SCAN relaxation of the glass in our DFT code, 6 runs (102 atoms): 154 to 651 s each on 16 vCPUs (AMD EPYC, Intel Xeon).", "levels of the glass in our DFT code, once with HSE06 and twice with dielectric-dependent PBE0, 6 runs (102 atoms): 283 to 591 s each on 16 vCPUs (AMD EPYC, Intel Xeon).", "melt and quench of the film with PET-MAD, 16 runs (131 atoms): 1,069 to 2,166 s each on 4 vCPUs (AMD EPYC, Intel Xeon).", "relaxation of the sheet on the film with PET-MAD and D3, 16 runs (167 atoms): 312 to 773 s each on 4 vCPUs (AMD EPYC, Intel Xeon).", "r²SCAN+rVV10 relaxation of the stack in our DFT code, 16 runs (167 atoms): 87 to 355 s each on 16 vCPUs (AMD EPYC, Intel Xeon)."]}